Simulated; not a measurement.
{"formula": "Pd2RhTe4", "space_group": "C2/m", "property": "orbital make-up of the electronic states", "method": {"name": "r²SCAN, with Löwdin's projections of the states", "program": "our DFT code", "known_error": "In our tests on 61 crystals, our DFT code and VASP agreed within 0.05 eV on a centre and 1 point on a share nine times in ten, but another choice of orbitals often changes a share by 10 to 60% of itself, and typically moves a centre by 0.1 eV, or by 0.3 for an early metal's d and 0.7 for a metal's p."}, "notes": ["Our DFT code projects the states on free atoms' orbitals, made orthogonal by Löwdin's method, and our own script averages over energy, so counts and shares are approximate.", "A shell's centre is the mean energy of the middle 80% of its filled states, over all its element's atoms, and its marks are the means around their 10% and 90% points. Its count includes its share of the bonds, so a formally empty shell has one too.", "Energies are from the Fermi level, and states are counted down to −12 eV, or −17 for Te 5s and Te 5p. A shell may have gaps between its marks, so its centre is a mean and needn't be a level. Weight in a distant band can pull a mark far out, and the centre too.", "Densities of states are of both spins, and are converged to about 5%, except beside narrow peaks and in dips. Those at the Fermi level are averaged over about 0.1 eV, so beside a steep edge they take in its tail.", "The rest of the states lies in shells that aren't named, such as most elements' outer s, or in no orbital, as between the atoms. Most metals' empty p shells aren't projected on, so their neighbours' counts and shares take in part of that weight.", "These states are calculated without spin–orbit coupling, which would split Te 5p."], "structure": {"cell": {"a": 13.006, "b": 4.103, "c": 6.931, "beta": 119.86}, "sites": [["Pd", "4i", 0.2656, 0, 0.2876], ["Rh", "2a", 0, 0, 0], ["Te", "4i", 0.1105, 0, 0.449], ["Te", "4i", 0.3687, 0, 0.0191]], "relaxed_in": "r²SCAN", "starting_structure": "a calculated one from the Alexandria database"}, "values": {"filled_shells": {"Pd 4d": {"electrons_per_atom": 9.2, "centre_eV": -3.45, "lower_mark_eV": -5.2, "upper_mark_eV": -1.7}, "Rh 4d": {"electrons_per_atom": 8.4, "centre_eV": -2.78, "lower_mark_eV": -5.1, "upper_mark_eV": -1.0}, "Te 5s": {"electrons_per_atom": 1.8, "centre_eV": -11.96, "lower_mark_eV": -12.9, "upper_mark_eV": -6.9}, "Te 5p": {"electrons_per_atom": 4.1, "centre_eV": -3.81, "lower_mark_eV": -6.0, "upper_mark_eV": -0.8}}, "states_at_the_fermi_level_per_eV_per_atom": 0.49, "mean_states_per_eV_per_atom_in_ranges_from_the_fermi_level": {"−1.5 to 0 eV": 0.58, "−0.3 to 0 eV": 0.54, "0 to 0.3 eV": 0.49, "0 to 1.5 eV": 0.56}, "shares_at_the_fermi_level_percent": {"Te 5p": 57, "Pd 4d": 22, "Rh 4d": 13, "Te 5s": 5, "the rest": 4}, "states_at_the_fermi_level_per_eV_per_atom_of_its_element": {"Pd 4d": 0.37, "Rh 4d": 0.43, "Te 5s": 0.046, "Te 5p": 0.49}}, "ground_state": {"method": "r²SCAN", "program": "our DFT code", "energy_above_hull_meV_per_atom": 51, "magnetic_order": "none"}, "notes_on_the_results": {"notes": ["Within 1.5 eV of the Fermi level the density of states, per eV and atom and averaged over about 0.1 eV, is highest (0.72) at the lower end of that range. Within 1.5 eV of the Fermi level it is lowest (0.48) at the upper end of that range."]}, "run_times": {"this_property": ["Our DFT code, r²SCAN single point with density of states (7 atoms, 486 k-points, 3,179-point k-mesh for the density of states): 45 s on 16 vCPUs (AMD EPYC)."]}}